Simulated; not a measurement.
{"series": "on several surfaces: WCl₅ dissociates at its bond to Cl", "what_changes": "the surface", "about": "These values are gathered from the members' own records, and the series may have further members that aren't given here. A pair of members is compared in the methods that have both. The methods disagree on it if two put it in opposite orders, each by more than any stated margin, and it's otherwise too close to tell if one is within that margin. Signs are counted likewise. A percentage is null where the mean size is within the margin. Agreement between methods doesn't show that they're right.", "quantities": [{"quantity": "the barrier from the lowest earlier minimum on the surface to the saddle, in eV", "methods_and_checks": [{"for": ["bare Ag(111)", "bare Al(111)", "bare Au(111)", "bare Cu(100)", "bare Cu(110)", "bare Cu(111)", "bare Ir(111)", "bare Mo(110)", "bare Nb(110)", "bare Pt(111)", "bare Re(0001)", "bare Rh(111)", "bare Ru(0001)", "bare Ta(110)", "bare TiN(100)", "bare W(110)", "bare cubic TaN(100), distorted"], "about": "Plane-wave PAW DFT on slabs in the DFT code, with no zero-point terms. A learned potential proposed the structures, r²SCAN+rVV10 converged them, and any other method is a single point on those. This sort of step missed our check against measurements. Against 10 barriers from the gas to the dissociation of H₂, CH₄ and NH₃ on elemental metals, derived from experiments, r²SCAN+rVV10 was off by 0.34 eV on average (55% of their mean size), and too low in 9. Of 24 differences over 0.3 eV between those cases, r²SCAN+rVV10 had the right sign in 24, and was off by 0.26 eV (35%) on average. Most of the references are for a rigid face, where ours relaxes. That of H₂ on Ru is on the way in from the gas, where ours is a later saddle. No precursor was checked. RPBE has no dispersion term, so can put a state that dispersion binds, as it does a large adsorbed molecule, far too high. The methods' agreement is therefore also counted without it."}, {"for": ["bare Co(0001)", "bare Ni(111)", "bare Pd(111)", "bare Ti(0001)"], "about": "Plane-wave PAW DFT on slabs in the DFT code, with no zero-point terms. A learned potential proposed the structures, r²SCAN+rVV10 converged them, and any other method is a single point on those. This sort of step missed our check against measurements. Against 10 barriers from the gas to the dissociation of H₂, CH₄ and NH₃ on elemental metals, derived from experiments, r²SCAN+rVV10 was off by 0.34 eV on average (55% of their mean size), and too low in 9. Of 24 differences over 0.3 eV between those cases, r²SCAN+rVV10 had the right sign in 24, and was off by 0.26 eV (35%) on average. Most of the references are for a rigid face, where ours relaxes. That of H₂ on Ru is on the way in from the gas, where ours is a later saddle. No precursor was checked. The methods' agreement is therefore also counted without them."}, {"for": ["bare monoclinic HfO₂(-111)"], "about": "Plane-wave PAW DFT on slabs in the DFT code, with no zero-point terms. A learned potential proposed the structures, r²SCAN+rVV10 converged them, and any other method is a single point on those. This sort of step missed our check against measurements. Against 2 measured activation energies of water's and methanol's sticking on Si(001), with zero-point terms added, r²SCAN+rVV10 was off by 0.45 eV on average (123% of their mean size), and too low in each. On the same structures the error was 0.27 eV (74%) in HSE06-D3(BJ), 0.33 eV (92%) in rev-vdW-DF2, 0.15 eV (40%) in RPBE. An apparent activation energy of sticking is only a rough measure of the saddle's energy from the gas. No precursor was checked. RPBE has no dispersion term, so can put a state that dispersion binds, as it does a large adsorbed molecule, far too high. The methods' agreement is therefore also counted without it."}], "members": [{"member": "bare Ag(111)", "r²SCAN+rVV10": 0.39, "rev-vdW-DF2": 0.43, "RPBE": 0.4}, {"member": "bare Al(111)", "r²SCAN+rVV10": 0.15, "rev-vdW-DF2": 0.2, "RPBE": 0.09}, {"member": "bare Au(111)", "note": "On a finer k-mesh, r²SCAN+rVV10 gives 0.52 eV.", "r²SCAN+rVV10": 0.48, "rev-vdW-DF2": 0.59, "RPBE": 0.64}, {"member": "bare Co(0001)", "note": "Its own record lists a doubt.", "r²SCAN+rVV10": 0.17, "rev-vdW-DF2": 0.16, "RPBE": 0.12}, {"member": "bare Cu(100)", "r²SCAN+rVV10": 0.19, "rev-vdW-DF2": 0.24, "RPBE": 0.22}, {"member": "bare Cu(110)", "r²SCAN+rVV10": 0.17, "rev-vdW-DF2": 0.16, "RPBE": 0.19}, {"member": "bare Cu(111)", "r²SCAN+rVV10": 0.22, "rev-vdW-DF2": 0.24, "RPBE": 0.21}, {"member": "bare Ir(111)", "r²SCAN+rVV10": 0.19, "rev-vdW-DF2": 0.26, "RPBE": 0.24}, {"member": "bare Mo(110)", "note": "A path with no barrier was found."}, {"member": "bare Nb(110)", "note": "Its own record lists a doubt.", "r²SCAN+rVV10": 0.09, "rev-vdW-DF2": 0.09, "RPBE": 0.07}, {"member": "bare Ni(111)", "note": "Its own record lists a doubt. The program warned of one of its states in rev-vdW-DF2.", "r²SCAN+rVV10": 0.07, "rev-vdW-DF2": 0.19, "RPBE": 0.16}, {"member": "bare Pd(111)", "note": "Its own record lists a doubt.", "r²SCAN+rVV10": 0.18, "rev-vdW-DF2": 0.12, "RPBE": 0.16}, {"member": "bare Pt(111)", "note": "Its own record lists a doubt.", "r²SCAN+rVV10": 0.24, "rev-vdW-DF2": 0.09, "RPBE": 0.11}, {"member": "bare Re(0001)", "note": "Its own record lists a doubt.", "r²SCAN+rVV10": 0.03, "rev-vdW-DF2": 0.04, "RPBE": 0.05}, {"member": "bare Rh(111)", "note": "Its own record lists a doubt.", "r²SCAN+rVV10": 0.16, "rev-vdW-DF2": 0.11, "RPBE": 0.06}, {"member": "bare Ru(0001)", "note": "Its own record lists a doubt.", "r²SCAN+rVV10": 0.18, "rev-vdW-DF2": 0.17, "RPBE": 0.14}, {"member": "bare Ta(110)", "note": "A path with no barrier was found."}, {"member": "bare Ti(0001)", "note": "A path with no barrier was found."}, {"member": "bare TiN(100)", "note": "Its own record lists a doubt. The program warned of one of its states in rev-vdW-DF2 and RPBE.", "r²SCAN+rVV10": 0.93, "rev-vdW-DF2": 0.92, "RPBE": 0.94}, {"member": "bare W(110)", "note": "A path with no barrier was found."}, {"member": "bare cubic TaN(100), distorted", "note": "Its own record lists a doubt.", "r²SCAN+rVV10": 0.57, "rev-vdW-DF2": 0.54, "RPBE": 0.59}, {"member": "bare monoclinic HfO₂(-111)", "r²SCAN+rVV10": 0.42, "HSE06-D3(BJ)": 0.32, "rev-vdW-DF2": 0.42, "RPBE": 0.42, "ωB97M-V": 0.45}], "agreement": {"margin": 0.03, "rev-vdW-DF2 against r²SCAN+rVV10": {"on_each_member's_sign": {"agree": 17, "disagree": 0, "too_close_to_tell": 1}, "on_each_pair's_order": {"agree": 103, "disagree": 10, "too_close_to_tell": 40}, "mean_difference": 0.00778, "mean_absolute_difference_as_percent_of_the_mean_size": 16.6, "mean_absolute_difference_in_changes_between_members_as_percent_of_their_mean_size": 31.7}, "RPBE against r²SCAN+rVV10": {"on_each_member's_sign": {"agree": 17, "disagree": 0, "too_close_to_tell": 1}, "on_each_pair's_order": {"agree": 102, "disagree": 9, "too_close_to_tell": 42}, "mean_difference": -0.00111, "mean_absolute_difference_as_percent_of_the_mean_size": 17.4, "mean_absolute_difference_in_changes_between_members_as_percent_of_their_mean_size": 33.2}}}, {"quantity": "the largest rise on the whole way from the reactants to the products, any desorption included, in eV", "methods_and_checks": [{"for": ["bare Ag(111)", "bare Al(111)", "bare Au(111)", "bare Cu(100)", "bare Cu(110)", "bare Cu(111)", "bare Ir(111)", "bare Mo(110)", "bare Nb(110)", "bare Pt(111)", "bare Re(0001)", "bare Rh(111)", "bare Ru(0001)", "bare Ta(110)", "bare TiN(100)", "bare W(110)", "bare cubic TaN(100), distorted"], "about": "Plane-wave PAW DFT on slabs in the DFT code, with no zero-point terms. A learned potential proposed the structures, r²SCAN+rVV10 converged them, and any other method is a single point on those. This sort of step missed our check against measurements. Against 10 barriers from the gas to the dissociation of H₂, CH₄ and NH₃ on elemental metals, derived from experiments, r²SCAN+rVV10 was off by 0.34 eV on average (55% of their mean size), and too low in 9. Of 24 differences over 0.3 eV between those cases, r²SCAN+rVV10 had the right sign in 24, and was off by 0.26 eV (35%) on average. Most of the references are for a rigid face, where ours relaxes. That of H₂ on Ru is on the way in from the gas, where ours is a later saddle. No precursor was checked. RPBE has no dispersion term, so can put a state that dispersion binds, as it does a large adsorbed molecule, far too high. The methods' agreement is therefore also counted without it."}, {"for": ["bare Co(0001)", "bare Ni(111)", "bare Pd(111)", "bare Ti(0001)"], "about": "Plane-wave PAW DFT on slabs in the DFT code, with no zero-point terms. A learned potential proposed the structures, r²SCAN+rVV10 converged them, and any other method is a single point on those. This sort of step missed our check against measurements. Against 10 barriers from the gas to the dissociation of H₂, CH₄ and NH₃ on elemental metals, derived from experiments, r²SCAN+rVV10 was off by 0.34 eV on average (55% of their mean size), and too low in 9. Of 24 differences over 0.3 eV between those cases, r²SCAN+rVV10 had the right sign in 24, and was off by 0.26 eV (35%) on average. Most of the references are for a rigid face, where ours relaxes. That of H₂ on Ru is on the way in from the gas, where ours is a later saddle. No precursor was checked. The methods' agreement is therefore also counted without them."}, {"for": ["bare monoclinic HfO₂(-111)"], "about": "Plane-wave PAW DFT on slabs in the DFT code, with no zero-point terms. A learned potential proposed the structures, r²SCAN+rVV10 converged them, and any other method is a single point on those. This sort of step missed our check against measurements. Against 2 measured activation energies of water's and methanol's sticking on Si(001), with zero-point terms added, r²SCAN+rVV10 was off by 0.45 eV on average (123% of their mean size), and too low in each. On the same structures the error was 0.27 eV (74%) in HSE06-D3(BJ), 0.33 eV (92%) in rev-vdW-DF2, 0.15 eV (40%) in RPBE. An apparent activation energy of sticking is only a rough measure of the saddle's energy from the gas. No precursor was checked. RPBE has no dispersion term, so can put a state that dispersion binds, as it does a large adsorbed molecule, far too high. The methods' agreement is therefore also counted without it."}], "members": [{"member": "bare Ag(111)", "r²SCAN+rVV10": 0.39, "rev-vdW-DF2": 0.43, "RPBE": 0.82}, {"member": "bare Al(111)", "r²SCAN+rVV10": 0.15, "rev-vdW-DF2": 0.2, "RPBE": 0.09}, {"member": "bare Au(111)", "note": "On a finer k-mesh, r²SCAN+rVV10 gives 0.52 eV.", "r²SCAN+rVV10": 0.48, "rev-vdW-DF2": 0.59, "RPBE": 1.68}, {"member": "bare Co(0001)", "note": "Its own record lists a doubt.", "r²SCAN+rVV10": 0.17, "rev-vdW-DF2": 0.16, "RPBE": 0.12}, {"member": "bare Cu(100)", "r²SCAN+rVV10": 0.19, "rev-vdW-DF2": 0.24, "RPBE": 0.22}, {"member": "bare Cu(110)", "r²SCAN+rVV10": 0.17, "rev-vdW-DF2": 0.16, "RPBE": 0.19}, {"member": "bare Cu(111)", "r²SCAN+rVV10": 0.22, "rev-vdW-DF2": 0.24, "RPBE": 0.21}, {"member": "bare Ir(111)", "r²SCAN+rVV10": 0.19, "rev-vdW-DF2": 0.26, "RPBE": 0.24}, {"member": "bare Mo(110)", "note": "No saddle was found.", "r²SCAN+rVV10": 0.0}, {"member": "bare Nb(110)", "note": "Its own record lists a doubt.", "r²SCAN+rVV10": 0.09, "rev-vdW-DF2": 0.09, "RPBE": 0.07}, {"member": "bare Ni(111)", "note": "Its own record lists a doubt. The program warned of one of its states in rev-vdW-DF2.", "r²SCAN+rVV10": 0.07, "rev-vdW-DF2": 0.19, "RPBE": 0.16}, {"member": "bare Pd(111)", "note": "Its own record lists a doubt.", "r²SCAN+rVV10": 0.18, "rev-vdW-DF2": 0.12, "RPBE": 0.16}, {"member": "bare Pt(111)", "note": "Its own record lists a doubt.", "r²SCAN+rVV10": 0.24, "rev-vdW-DF2": 0.09, "RPBE": 0.11}, {"member": "bare Re(0001)", "note": "Its own record lists a doubt.", "r²SCAN+rVV10": 0.03, "rev-vdW-DF2": 0.04, "RPBE": 0.05}, {"member": "bare Rh(111)", "note": "Its own record lists a doubt.", "r²SCAN+rVV10": 0.16, "rev-vdW-DF2": 0.11, "RPBE": 0.06}, {"member": "bare Ru(0001)", "note": "Its own record lists a doubt.", "r²SCAN+rVV10": 0.18, "rev-vdW-DF2": 0.17, "RPBE": 0.14}, {"member": "bare Ta(110)", "note": "A path with no barrier was found. The rise from the adsorbed complex is unknown."}, {"member": "bare Ti(0001)", "note": "A path with no barrier was found. The rise from the adsorbed complex is unknown."}, {"member": "bare TiN(100)", "note": "Its own record lists a doubt. The program warned of one of its states in rev-vdW-DF2 and RPBE.", "r²SCAN+rVV10": 0.93, "rev-vdW-DF2": 0.92, "RPBE": 0.94}, {"member": "bare W(110)", "note": "No saddle was found.", "r²SCAN+rVV10": 0.0}, {"member": "bare cubic TaN(100), distorted", "note": "Its own record lists a doubt.", "r²SCAN+rVV10": 0.57, "rev-vdW-DF2": 0.54, "RPBE": 0.59}, {"member": "bare monoclinic HfO₂(-111)", "r²SCAN+rVV10": 0.42, "HSE06-D3(BJ)": 0.32, "rev-vdW-DF2": 0.42, "RPBE": 0.42, "ωB97M-V": 0.45}], "agreement": {"margin": 0.03, "rev-vdW-DF2 against r²SCAN+rVV10": {"on_each_member's_sign": {"agree": 17, "disagree": 0, "too_close_to_tell": 1}, "on_each_pair's_order": {"agree": 103, "disagree": 10, "too_close_to_tell": 40}, "mean_difference": 0.00778, "mean_absolute_difference_as_percent_of_the_mean_size": 16.6, "mean_absolute_difference_in_changes_between_members_as_percent_of_their_mean_size": 31.7}, "RPBE against r²SCAN+rVV10": {"on_each_member's_sign": {"agree": 17, "disagree": 0, "too_close_to_tell": 1}, "on_each_pair's_order": {"agree": 100, "disagree": 11, "too_close_to_tell": 42}, "mean_difference": 0.08, "mean_absolute_difference_as_percent_of_the_mean_size": 47.6, "mean_absolute_difference_in_changes_between_members_as_percent_of_their_mean_size": 103.4}}}, {"quantity": "the saddle's energy from the gas, in eV", "methods_and_checks": [{"for": ["bare Ag(111)", "bare Al(111)", "bare Au(111)", "bare Cu(100)", "bare Cu(110)", "bare Cu(111)", "bare Ir(111)", "bare Mo(110)", "bare Nb(110)", "bare Pt(111)", "bare Re(0001)", "bare Rh(111)", "bare Ru(0001)", "bare Ta(110)", "bare TiN(100)", "bare W(110)", "bare cubic TaN(100), distorted"], "about": "Plane-wave PAW DFT on slabs in the DFT code, with no zero-point terms. A learned potential proposed the structures, r²SCAN+rVV10 converged them, and any other method is a single point on those. This sort of step missed our check against measurements. Against 10 barriers from the gas to the dissociation of H₂, CH₄ and NH₃ on elemental metals, derived from experiments, r²SCAN+rVV10 was off by 0.34 eV on average (55% of their mean size), and too low in 9. Of 24 differences over 0.3 eV between those cases, r²SCAN+rVV10 had the right sign in 24, and was off by 0.26 eV (35%) on average. Most of the references are for a rigid face, where ours relaxes. That of H₂ on Ru is on the way in from the gas, where ours is a later saddle. No precursor was checked. RPBE has no dispersion term, so can put a state that dispersion binds, as it does a large adsorbed molecule, far too high. The methods' agreement is therefore also counted without it."}, {"for": ["bare Co(0001)", "bare Ni(111)", "bare Pd(111)", "bare Ti(0001)"], "about": "Plane-wave PAW DFT on slabs in the DFT code, with no zero-point terms. A learned potential proposed the structures, r²SCAN+rVV10 converged them, and any other method is a single point on those. This sort of step missed our check against measurements. Against 10 barriers from the gas to the dissociation of H₂, CH₄ and NH₃ on elemental metals, derived from experiments, r²SCAN+rVV10 was off by 0.34 eV on average (55% of their mean size), and too low in 9. Of 24 differences over 0.3 eV between those cases, r²SCAN+rVV10 had the right sign in 24, and was off by 0.26 eV (35%) on average. Most of the references are for a rigid face, where ours relaxes. That of H₂ on Ru is on the way in from the gas, where ours is a later saddle. No precursor was checked. The methods' agreement is therefore also counted without them."}, {"for": ["bare monoclinic HfO₂(-111)"], "about": "Plane-wave PAW DFT on slabs in the DFT code, with no zero-point terms. A learned potential proposed the structures, r²SCAN+rVV10 converged them, and any other method is a single point on those. This sort of step missed our check against measurements. Against 2 measured activation energies of water's and methanol's sticking on Si(001), with zero-point terms added, r²SCAN+rVV10 was off by 0.45 eV on average (123% of their mean size), and too low in each. On the same structures the error was 0.27 eV (74%) in HSE06-D3(BJ), 0.33 eV (92%) in rev-vdW-DF2, 0.15 eV (40%) in RPBE. An apparent activation energy of sticking is only a rough measure of the saddle's energy from the gas. No precursor was checked. RPBE has no dispersion term, so can put a state that dispersion binds, as it does a large adsorbed molecule, far too high. The methods' agreement is therefore also counted without it."}], "members": [{"member": "bare Ag(111)", "r²SCAN+rVV10": -1.67, "rev-vdW-DF2": -0.81, "RPBE": 0.82}, {"member": "bare Al(111)", "r²SCAN+rVV10": -2.75, "rev-vdW-DF2": -2.67, "RPBE": -1.24}, {"member": "bare Au(111)", "note": "On a finer k-mesh, r²SCAN+rVV10 gives -0.66 eV.", "r²SCAN+rVV10": -0.75, "rev-vdW-DF2": -0.21, "RPBE": 1.68}, {"member": "bare Co(0001)", "note": "Its own record lists a doubt.", "r²SCAN+rVV10": -4.03, "rev-vdW-DF2": -3.65, "RPBE": -1.47}, {"member": "bare Cu(100)", "r²SCAN+rVV10": -3.24, "rev-vdW-DF2": -2.22, "RPBE": -0.46}, {"member": "bare Cu(110)", "r²SCAN+rVV10": -4.03, "rev-vdW-DF2": -2.92, "RPBE": -1.1}, {"member": "bare Cu(111)", "r²SCAN+rVV10": -2.59, "rev-vdW-DF2": -1.67, "RPBE": 0.2}, {"member": "bare Ir(111)", "r²SCAN+rVV10": -3.57, "rev-vdW-DF2": -2.96, "RPBE": -0.7}, {"member": "bare Mo(110)", "note": "A path with no barrier was found."}, {"member": "bare Nb(110)", "note": "Its own record lists a doubt.", "r²SCAN+rVV10": -7.88, "rev-vdW-DF2": -7.05, "RPBE": -4.84}, {"member": "bare Ni(111)", "note": "Its own record lists a doubt.", "r²SCAN+rVV10": -4.0, "rev-vdW-DF2": -3.2, "RPBE": -1.01}, {"member": "bare Pd(111)", "note": "Its own record lists a doubt.", "r²SCAN+rVV10": -3.44, "rev-vdW-DF2": -2.91, "RPBE": -0.53}, {"member": "bare Pt(111)", "note": "Its own record lists a doubt.", "r²SCAN+rVV10": -2.71, "rev-vdW-DF2": -2.24, "RPBE": 0.0}, {"member": "bare Re(0001)", "note": "Its own record lists a doubt.", "r²SCAN+rVV10": -5.0, "rev-vdW-DF2": -4.42, "RPBE": -2.3}, {"member": "bare Rh(111)", "note": "Its own record lists a doubt.", "r²SCAN+rVV10": -4.42, "rev-vdW-DF2": -3.82, "RPBE": -1.56}, {"member": "bare Ru(0001)", "note": "Its own record lists a doubt.", "r²SCAN+rVV10": -5.16, "rev-vdW-DF2": -4.55, "RPBE": -2.31}, {"member": "bare Ta(110)", "note": "A path with no barrier was found."}, {"member": "bare Ti(0001)", "note": "A path with no barrier was found."}, {"member": "bare TiN(100)", "note": "Its own record lists a doubt. The program warned of one of its states in rev-vdW-DF2 and RPBE.", "r²SCAN+rVV10": -4.89, "rev-vdW-DF2": -4.26, "RPBE": -2.28}, {"member": "bare W(110)", "note": "A path with no barrier was found."}, {"member": "bare cubic TaN(100), distorted", "note": "Its own record lists a doubt.", "r²SCAN+rVV10": -6.7, "rev-vdW-DF2": -5.96, "RPBE": -3.77}, {"member": "bare monoclinic HfO₂(-111)", "r²SCAN+rVV10": -3.31, "HSE06-D3(BJ)": -3.66, "rev-vdW-DF2": -2.74, "RPBE": -1.03, "ωB97M-V": -3.54}], "agreement": {"margin": 0.03, "all methods but RPBE": {"on_each_member's_sign": {"agree": 18, "disagree": 0}, "on_each_pair's_order": {"agree": 146, "disagree": 2, "too_close_to_tell": 5}}, "all methods": {"on_each_member's_sign": {"agree": 14, "disagree": 3, "too_close_to_tell": 1}, "on_each_pair's_order": {"agree": 135, "disagree": 10, "too_close_to_tell": 8}}, "rev-vdW-DF2 against r²SCAN+rVV10": {"on_each_member's_sign": {"agree": 18, "disagree": 0}, "on_each_pair's_order": {"agree": 146, "disagree": 2, "too_close_to_tell": 5}, "mean_difference": 0.66, "mean_absolute_difference_as_percent_of_the_mean_size": 16.9, "mean_absolute_difference_in_changes_between_members_as_percent_of_their_mean_size": 14.5}, "RPBE against r²SCAN+rVV10": {"on_each_member's_sign": {"agree": 14, "disagree": 3, "too_close_to_tell": 1}, "on_each_pair's_order": {"agree": 138, "disagree": 8, "too_close_to_tell": 7}, "mean_difference": 2.68, "mean_absolute_difference_as_percent_of_the_mean_size": 68.8, "mean_absolute_difference_in_changes_between_members_as_percent_of_their_mean_size": 18.8}}}, {"quantity": "the adsorption energy, in eV", "methods_and_checks": [{"for": ["bare Ag(111)", "bare Al(111)", "bare Au(111)", "bare Cu(100)", "bare Cu(110)", "bare Cu(111)", "bare Ir(111)", "bare Nb(110)", "bare Pt(111)", "bare Re(0001)", "bare Rh(111)", "bare Ru(0001)", "bare Ta(110)", "bare TiN(100)", "bare W(110)", "bare cubic TaN(100), distorted"], "about": "Plane-wave PAW DFT on slabs in the DFT code, with no zero-point terms. A learned potential proposed the structures, r²SCAN+rVV10 converged them, and any other method is a single point on those. This sort of step missed our check against measurements. Against 10 barriers from the gas to the dissociation of H₂, CH₄ and NH₃ on elemental metals, derived from experiments, r²SCAN+rVV10 was off by 0.34 eV on average (55% of their mean size), and too low in 9. Of 24 differences over 0.3 eV between those cases, r²SCAN+rVV10 had the right sign in 24, and was off by 0.26 eV (35%) on average. Most of the references are for a rigid face, where ours relaxes. That of H₂ on Ru is on the way in from the gas, where ours is a later saddle. No precursor was checked. RPBE has no dispersion term, so can put a state that dispersion binds, as it does a large adsorbed molecule, far too high. The methods' agreement is therefore also counted without it."}, {"for": ["bare Co(0001)", "bare Ni(111)", "bare Pd(111)", "bare Ti(0001)"], "about": "Plane-wave PAW DFT on slabs in the DFT code, with no zero-point terms. A learned potential proposed the structures, r²SCAN+rVV10 converged them, and any other method is a single point on those. This sort of step missed our check against measurements. Against 10 barriers from the gas to the dissociation of H₂, CH₄ and NH₃ on elemental metals, derived from experiments, r²SCAN+rVV10 was off by 0.34 eV on average (55% of their mean size), and too low in 9. Of 24 differences over 0.3 eV between those cases, r²SCAN+rVV10 had the right sign in 24, and was off by 0.26 eV (35%) on average. Most of the references are for a rigid face, where ours relaxes. That of H₂ on Ru is on the way in from the gas, where ours is a later saddle. No precursor was checked. The methods' agreement is therefore also counted without them."}, {"for": ["bare monoclinic HfO₂(-111)"], "about": "Plane-wave PAW DFT on slabs in the DFT code, with no zero-point terms. A learned potential proposed the structures, r²SCAN+rVV10 converged them, and any other method is a single point on those. This sort of step missed our check against measurements. Against 2 measured activation energies of water's and methanol's sticking on Si(001), with zero-point terms added, r²SCAN+rVV10 was off by 0.45 eV on average (123% of their mean size), and too low in each. On the same structures the error was 0.27 eV (74%) in HSE06-D3(BJ), 0.33 eV (92%) in rev-vdW-DF2, 0.15 eV (40%) in RPBE. An apparent activation energy of sticking is only a rough measure of the saddle's energy from the gas. No precursor was checked. RPBE has no dispersion term, so can put a state that dispersion binds, as it does a large adsorbed molecule, far too high. The methods' agreement is therefore also counted without it."}], "members": [{"member": "bare Ag(111)", "r²SCAN+rVV10": -2.06, "rev-vdW-DF2": -1.25, "RPBE": 0.42}, {"member": "bare Al(111)", "r²SCAN+rVV10": -2.9, "rev-vdW-DF2": -2.87, "RPBE": -1.33}, {"member": "bare Au(111)", "note": "On a finer k-mesh, r²SCAN+rVV10 gives -1.18 eV.", "r²SCAN+rVV10": -1.23, "rev-vdW-DF2": -0.8, "RPBE": 1.04}, {"member": "bare Co(0001)", "note": "Its own record lists a doubt.", "r²SCAN+rVV10": -4.2, "rev-vdW-DF2": -3.8, "RPBE": -1.58}, {"member": "bare Cu(100)", "r²SCAN+rVV10": -3.44, "rev-vdW-DF2": -2.46, "RPBE": -0.68}, {"member": "bare Cu(110)", "r²SCAN+rVV10": -4.2, "rev-vdW-DF2": -3.08, "RPBE": -1.29}, {"member": "bare Cu(111)", "r²SCAN+rVV10": -2.81, "rev-vdW-DF2": -1.91, "RPBE": -0.01}, {"member": "bare Ir(111)", "r²SCAN+rVV10": -3.77, "rev-vdW-DF2": -3.22, "RPBE": -0.94}, {"member": "bare Nb(110)", "note": "Its own record lists a doubt.", "r²SCAN+rVV10": -7.97, "rev-vdW-DF2": -7.14, "RPBE": -4.9}, {"member": "bare Ni(111)", "note": "Its own record lists a doubt. The program warned of one of its states in rev-vdW-DF2.", "r²SCAN+rVV10": -4.07, "rev-vdW-DF2": -3.38, "RPBE": -1.17}, {"member": "bare Pd(111)", "note": "Its own record lists a doubt.", "r²SCAN+rVV10": -3.61, "rev-vdW-DF2": -3.03, "RPBE": -0.7}, {"member": "bare Pt(111)", "note": "Its own record lists a doubt.", "r²SCAN+rVV10": -2.95, "rev-vdW-DF2": -2.42, "RPBE": -0.17}, {"member": "bare Re(0001)", "note": "Its own record lists a doubt.", "r²SCAN+rVV10": -5.03, "rev-vdW-DF2": -4.46, "RPBE": -2.36}, {"member": "bare Rh(111)", "note": "Its own record lists a doubt.", "r²SCAN+rVV10": -4.58, "rev-vdW-DF2": -3.93, "RPBE": -1.63}, {"member": "bare Ru(0001)", "note": "Its own record lists a doubt.", "r²SCAN+rVV10": -5.34, "rev-vdW-DF2": -4.73, "RPBE": -2.45}, {"member": "bare Ta(110)", "note": "Its own record lists a doubt.", "r²SCAN+rVV10": -7.94, "rev-vdW-DF2": -6.91, "RPBE": -4.67}, {"member": "bare Ti(0001)", "note": "Its own record lists a doubt. The program warned of one of its states in rev-vdW-DF2.", "r²SCAN+rVV10": -8.02, "rev-vdW-DF2": -8.14, "RPBE": -5.72}, {"member": "bare TiN(100)", "note": "Its own record lists a doubt. The program warned of one of its states in rev-vdW-DF2 and RPBE.", "r²SCAN+rVV10": -5.82, "rev-vdW-DF2": -5.18, "RPBE": -3.22}, {"member": "bare W(110)", "r²SCAN+rVV10": -6.13, "rev-vdW-DF2": -5.65, "RPBE": -3.54}, {"member": "bare cubic TaN(100), distorted", "note": "Its own record lists a doubt.", "r²SCAN+rVV10": -7.27, "rev-vdW-DF2": -6.5, "RPBE": -4.36}, {"member": "bare monoclinic HfO₂(-111)", "r²SCAN+rVV10": -3.73, "HSE06-D3(BJ)": -3.99, "rev-vdW-DF2": -3.16, "RPBE": -1.45, "ωB97M-V": -3.99}], "agreement": {"margin": 0.03, "all methods but RPBE": {"on_each_member's_sign": {"agree": 21, "disagree": 0}, "on_each_pair's_order": {"agree": 203, "disagree": 5, "too_close_to_tell": 2}}, "all methods": {"on_each_member's_sign": {"agree": 18, "disagree": 2, "too_close_to_tell": 1}, "on_each_pair's_order": {"agree": 196, "disagree": 11, "too_close_to_tell": 3}}, "rev-vdW-DF2 against r²SCAN+rVV10": {"on_each_member's_sign": {"agree": 21, "disagree": 0}, "on_each_pair's_order": {"agree": 203, "disagree": 5, "too_close_to_tell": 2}, "mean_difference": 0.621, "mean_absolute_difference_as_percent_of_the_mean_size": 13.7, "mean_absolute_difference_in_changes_between_members_as_percent_of_their_mean_size": 14.5}, "RPBE against r²SCAN+rVV10": {"on_each_member's_sign": {"agree": 18, "disagree": 2, "too_close_to_tell": 1}, "on_each_pair's_order": {"agree": 198, "disagree": 9, "too_close_to_tell": 3}, "mean_difference": 2.68, "mean_absolute_difference_as_percent_of_the_mean_size": 58.1, "mean_absolute_difference_in_changes_between_members_as_percent_of_their_mean_size": 17.1}}}, {"quantity": "the reaction energy, in eV", "methods_and_checks": [{"for": ["bare Ag(111)", "bare Al(111)", "bare Au(111)", "bare Cu(100)", "bare Cu(110)", "bare Cu(111)", "bare Ir(111)", "bare Mo(110)", "bare Nb(110)", "bare Pt(111)", "bare Re(0001)", "bare Rh(111)", "bare Ru(0001)", "bare Ta(110)", "bare TiN(100)", "bare W(110)", "bare cubic TaN(100), distorted"], "about": "Plane-wave PAW DFT on slabs in the DFT code, with no zero-point terms. A learned potential proposed the structures, r²SCAN+rVV10 converged them, and any other method is a single point on those. This sort of step missed our check against measurements. Against 10 barriers from the gas to the dissociation of H₂, CH₄ and NH₃ on elemental metals, derived from experiments, r²SCAN+rVV10 was off by 0.34 eV on average (55% of their mean size), and too low in 9. Of 24 differences over 0.3 eV between those cases, r²SCAN+rVV10 had the right sign in 24, and was off by 0.26 eV (35%) on average. Most of the references are for a rigid face, where ours relaxes. That of H₂ on Ru is on the way in from the gas, where ours is a later saddle. No precursor was checked. RPBE has no dispersion term, so can put a state that dispersion binds, as it does a large adsorbed molecule, far too high. The methods' agreement is therefore also counted without it."}, {"for": ["bare Co(0001)", "bare Ni(111)", "bare Pd(111)", "bare Ti(0001)"], "about": "Plane-wave PAW DFT on slabs in the DFT code, with no zero-point terms. A learned potential proposed the structures, r²SCAN+rVV10 converged them, and any other method is a single point on those. This sort of step missed our check against measurements. Against 10 barriers from the gas to the dissociation of H₂, CH₄ and NH₃ on elemental metals, derived from experiments, r²SCAN+rVV10 was off by 0.34 eV on average (55% of their mean size), and too low in 9. Of 24 differences over 0.3 eV between those cases, r²SCAN+rVV10 had the right sign in 24, and was off by 0.26 eV (35%) on average. Most of the references are for a rigid face, where ours relaxes. That of H₂ on Ru is on the way in from the gas, where ours is a later saddle. No precursor was checked. The methods' agreement is therefore also counted without them."}, {"for": ["bare monoclinic HfO₂(-111)"], "about": "Plane-wave PAW DFT on slabs in the DFT code, with no zero-point terms. A learned potential proposed the structures, r²SCAN+rVV10 converged them, and any other method is a single point on those. This sort of step missed our check against measurements. Against 2 measured activation energies of water's and methanol's sticking on Si(001), with zero-point terms added, r²SCAN+rVV10 was off by 0.45 eV on average (123% of their mean size), and too low in each. On the same structures the error was 0.27 eV (74%) in HSE06-D3(BJ), 0.33 eV (92%) in rev-vdW-DF2, 0.15 eV (40%) in RPBE. An apparent activation energy of sticking is only a rough measure of the saddle's energy from the gas. No precursor was checked. RPBE has no dispersion term, so can put a state that dispersion binds, as it does a large adsorbed molecule, far too high. The methods' agreement is therefore also counted without it."}], "members": [{"member": "bare Ag(111)", "r²SCAN+rVV10": -1.98, "rev-vdW-DF2": -1.1, "RPBE": 0.69}, {"member": "bare Al(111)", "r²SCAN+rVV10": -3.37, "rev-vdW-DF2": -3.42, "RPBE": -1.89}, {"member": "bare Au(111)", "note": "On a finer k-mesh, r²SCAN+rVV10 gives -0.94 eV. In RPBE another of its products lies lower.", "r²SCAN+rVV10": -1.04, "rev-vdW-DF2": -0.53, "RPBE": 1.39}, {"member": "bare Co(0001)", "note": "Its own record lists a doubt.", "r²SCAN+rVV10": -4.67, "rev-vdW-DF2": -4.27, "RPBE": -2.02}, {"member": "bare Cu(100)", "r²SCAN+rVV10": -3.84, "rev-vdW-DF2": -2.81, "RPBE": -0.93}, {"member": "bare Cu(110)", "r²SCAN+rVV10": -4.92, "rev-vdW-DF2": -3.76, "RPBE": -1.79}, {"member": "bare Cu(111)", "r²SCAN+rVV10": -3.12, "rev-vdW-DF2": -2.21, "RPBE": -0.13}, {"member": "bare Ir(111)", "r²SCAN+rVV10": -3.97, "rev-vdW-DF2": -3.31, "RPBE": -1.03}, {"member": "bare Mo(110)", "r²SCAN+rVV10": -7.39, "rev-vdW-DF2": -6.89, "RPBE": -4.56}, {"member": "bare Nb(110)", "note": "Other bonds changed too, so its value isn't this step's."}, {"member": "bare Ni(111)", "note": "Its own record lists a doubt.", "r²SCAN+rVV10": -4.48, "rev-vdW-DF2": -3.88, "RPBE": -1.53}, {"member": "bare Pd(111)", "note": "Its own record lists a doubt.", "r²SCAN+rVV10": -3.9, "rev-vdW-DF2": -3.44, "RPBE": -1.02}, {"member": "bare Pt(111)", "note": "Its own record lists a doubt.", "r²SCAN+rVV10": -3.44, "rev-vdW-DF2": -2.92, "RPBE": -0.78}, {"member": "bare Re(0001)", "note": "Its own record lists a doubt.", "r²SCAN+rVV10": -5.85, "rev-vdW-DF2": -5.21, "RPBE": -2.86}, {"member": "bare Rh(111)", "note": "Its own record lists a doubt.", "r²SCAN+rVV10": -4.99, "rev-vdW-DF2": -4.41, "RPBE": -2.07}, {"member": "bare Ru(0001)", "note": "Its own record lists a doubt.", "r²SCAN+rVV10": -5.91, "rev-vdW-DF2": -5.34, "RPBE": -3.07}, {"member": "bare Ta(110)", "note": "Its own record lists a doubt.", "r²SCAN+rVV10": -8.78, "rev-vdW-DF2": -7.65, "RPBE": -5.19}, {"member": "bare Ti(0001)", "note": "Its own record lists a doubt. The program warned of one of its states in rev-vdW-DF2.", "r²SCAN+rVV10": -9.74, "rev-vdW-DF2": -9.74, "RPBE": -7.29}, {"member": "bare TiN(100)", "note": "Its own record lists a doubt.", "r²SCAN+rVV10": -5.9, "rev-vdW-DF2": -5.25, "RPBE": -3.17}, {"member": "bare W(110)", "r²SCAN+rVV10": -7.04, "rev-vdW-DF2": -6.5, "RPBE": -4.14}, {"member": "bare cubic TaN(100), distorted", "note": "Its own record lists a doubt.", "r²SCAN+rVV10": -7.71, "rev-vdW-DF2": -6.9, "RPBE": -4.59}, {"member": "bare monoclinic HfO₂(-111)", "r²SCAN+rVV10": -4.08, "HSE06-D3(BJ)": -4.33, "rev-vdW-DF2": -3.41, "RPBE": -1.34, "ωB97M-V": -4.39}], "agreement": {"margin": 0.03, "all methods but RPBE": {"on_each_member's_sign": {"agree": 21, "disagree": 0}, "on_each_pair's_order": {"agree": 198, "disagree": 7, "too_close_to_tell": 5}}, "all methods": {"on_each_member's_sign": {"agree": 19, "disagree": 2}, "on_each_pair's_order": {"agree": 196, "disagree": 12, "too_close_to_tell": 2}}, "rev-vdW-DF2 against r²SCAN+rVV10": {"on_each_member's_sign": {"agree": 21, "disagree": 0}, "on_each_pair's_order": {"agree": 198, "disagree": 7, "too_close_to_tell": 5}, "mean_difference": 0.627, "mean_absolute_difference_as_percent_of_the_mean_size": 12.5, "mean_absolute_difference_in_changes_between_members_as_percent_of_their_mean_size": 13.6}, "RPBE against r²SCAN+rVV10": {"on_each_member's_sign": {"agree": 19, "disagree": 2}, "on_each_pair's_order": {"agree": 199, "disagree": 8, "too_close_to_tell": 3}, "mean_difference": 2.8, "mean_absolute_difference_as_percent_of_the_mean_size": 55.4, "mean_absolute_difference_in_changes_between_members_as_percent_of_their_mean_size": 15.4}}}]}